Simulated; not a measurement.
{"formula": "La2Pd4AuSb3", "space_group": "P-4m2", "property": "plasma frequency and Fermi velocity", "method": {"name": "r²SCAN", "program": "The DFT code and BoltzTraP2 26.3.1", "known_error": "In our tests on 28 metals, its plasma frequencies missed the measured ones by 13% in the median and were mostly too high, most of all in the magnets Fe and FeSn, at 1.7 and 2.6 times the measured."}, "notes": ["BoltzTraP2 interpolated the bands from 228 irreducible k-points. The sums over the Fermi surface are at 300 K, without spin–orbit coupling. The plasma frequency is Drude's, unscreened. All electrons are taken to have one mean free path λ, which isn't calculated. Correlations that make electrons heavier are left out."], "structure": {"cell": {"a": 4.589, "c": 10.614}, "sites": [["La", "2g", 0, 0.5, 0.2473], ["Pd", "1a", 0, 0, 0], ["Pd", "1b", 0.5, 0.5, 0], ["Pd", "2g", 0, 0.5, 0.6277], ["Au", "1c", 0.5, 0.5, 0.5], ["Sb", "1d", 0, 0, 0.5], ["Sb", "2g", 0, 0.5, 0.8695]], "relaxed_in": "r²SCAN", "starting_structure": "a calculated one from the Alexandria database"}, "values": {"plasma_frequency_eV": 3.56, "rms_fermi_velocity_1e5_m_per_s": 5.53, "resistivity_times_mean_free_path_1e-16_ohm_m2": 22.6, "lowest_plasma_frequency_eV": 2.15, "highest_plasma_frequency_eV": 4.08, "resistivity_times_mean_free_path_along_best_axis_1e-16_ohm_m2": 17.4, "resistivity_times_mean_free_path_along_worst_axis_1e-16_ohm_m2": 55.4}, "ground_state": {"method": "r²SCAN", "program": "dft", "energy_above_hull_meV_per_atom": 9, "magnetic_order": "none"}, "notes_on_the_results": {"notes": ["The plasma frequency is 4.08 eV in the ab plane and 2.15 along c, with a root mean square of 3.56. On their own k-mesh, these sums have 0.35 states per eV and atom at the Fermi level.", "The resistivity times λ is 17.4 × 10⁻¹⁶ Ω m² in the ab plane and 55.4 along c, with a harmonic mean of 22.6."]}, "run_times": {"this_property": ["r²SCAN single point with band energies (10 atoms, 196 k-points, bands at 40 k-points): 30 s on 4 vCPUs (AMD EPYC).", "r²SCAN single point with band energies, 4 runs (10 atoms, 196 k-points): from 13 s (bands at 105 k-points) to 36 s (bands at 320 k-points) on 16 vCPUs (AMD EPYC), summing to 1.8 min.", "BoltzTraP2, band interpolation and Boltzmann transport, 3 runs (10 atoms, 6 bands): from 3 s (40 irreducible k-points) to 5 s (105 irreducible k-points) on 4 vCPUs (Intel Xeon), summing to 12 s.", "Together these used 32 vCPU-minutes."]}}